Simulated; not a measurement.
{"formula": "KVAsI6", "space_group": "P312", "property": "magnetic ordering temperature, exchange couplings and magnons", "method": {"name": "r²SCAN+U+rVV10 (U = 1 eV on V) fit to collinear orders' energies, with a classical Monte Carlo", "program": "The DFT code and UppASD 6.0.2", "known_error": "On oxides and fluorides with a U it was mostly too low, and came within a quarter of the measured ordering temperature for 7 of 9 in our first test but only 1 of 11 in a second, where it gave 0.1 to 2 times the measured one, and it was far too high for a ferromagnetic iodide."}, "notes": ["These values belong to the calculated collinear order, which may well not be the real one, and another order would have others.", "The couplings are from the energies of collinear orders, with the relaxed crystal held. 10 runs were made, in cells of up to 36 atoms. The k-meshes have 24 to 48 points.", "The model leaves out anisotropy, which can hold a collinear order against a small gain.", "The Curie–Weiss temperature is much rougher than an ordering temperature, and can have the wrong sign where couplings compete.", "A coupling's neighbours are the number of such pairs that an atom of its first site has, on average.", "With the same couplings, quantum spins S would have mean-field and Curie–Weiss temperatures (S + 1)/S times as large as these classical ones.", "With a U the couplings and magnons may still be too strong. Classical spins order too low, which can hide that in the temperature.", "The values leave out spin–orbit coupling.", "The remaining notes are on the crystal's structure and ground state.", "In our tests on five chlorides and bromides, the gap in r²SCAN with a U was up to 1.5 eV too narrow.", "With spin–orbit coupling a gap in r²SCAN+U+rVV10 is usually too narrow, so it needn't be nearer the real one than the gap without.", "r²SCAN+U+rVV10 can choose the wrong magnetic order, or give one to a crystal that really has none."], "caution": "Some of these results are doubtful; see the notes after them.", "structure": {"cell": {"a": 7.374, "c": 7.461}, "sites": [["K", "1a", 0, 0, 0], ["V", "1d", "1/3", "2/3", 0.5], ["As", "1f", "2/3", "1/3", 0.5], ["I", "6l", 0.0025, 0.3695, 0.7207]], "relaxed_in": "r²SCAN+U+rVV10 (U = 1 eV on V)", "starting_structure": "a calculated one from the Alexandria database"}, "values": {"neel_temperature_K": null, "mean_field_temperature_K": null, "curie_weiss_temperature_K": -7.8, "model_keeps_the_order": false, "magnon_bandwidth_meV": null, "mean_spins_with_what_they_induce_μB": {"V": 3.0}, "chief_couplings": [{"pair": "V–V", "distance_Å": 7.37, "neighbours": 6, "spins": "67% opposed", "J_meV": -0.33}, {"pair": "V–V", "distance_Å": 7.46, "neighbours": 2, "spins": "parallel", "J_meV": 0.04}, {"pair": "V–V", "distance_Å": 10.49, "neighbours": 12, "spins": "67% opposed", "J_meV": -0.01}]}, "ground_state": {"method": "r²SCAN+U+rVV10", "program": "dft", "energy_above_hull_meV_per_atom": 42, "magnetic_order": "antiferromagnetic"}, "notes_on_the_results": {"notes": ["They are fitted to E = −Σ J e·e over pairs of unit vectors, so a positive J favours parallel spins. There are 3 couplings, out to 10.5 Å, which take in those of longer bonds. The fit misses the energies by 0.01 meV per spin, where those energies span 1.4 meV per spin.", "All of one atom's couplings add up to: V +0.77 meV. In such a sum each counts as positive where it favours this order. In the model, parallel spins lie 1.4 meV per spin above this order, with the structure held.", "Cooled in UppASD, the model ends in a spiral or canted state, 0.17 meV per spin below this order. That gain is 31.0% of the cooled state's energy. In that state the V–V pairs at 7.37 Å that are parallel in this order have a mean cosine of −0.50, and the V–V pairs at 7.37 Å that are opposed in this order have a mean cosine of −0.50.", "In a classical Monte Carlo (UppASD) the cooled state orders at 2.1 K, against 4.3 K in mean field. Since that state isn't the collinear order that was calculated, neither of its temperatures is given as a value.", "The remaining notes are on the crystal's structure and ground state.", "The spins lie 7.4 Å or more apart and hardly couple, so they would be paramagnetic at all but the lowest temperatures.", "The ground state's band edges weren't searched for again with spin–orbit coupling, so its gap with that may be too wide."]}, "run_times": {"this_property": ["r²SCAN+U+rVV10 single point, 10 runs (spin-polarised): from 64 s (18 atoms, 48 k-points) to 8.6 min (36 atoms, 30 k-points) on 4 vCPUs (Intel Xeon), summing to 38 min.", "UppASD, classical Heisenberg Monte Carlo temperature scan with the model's ground state (2 spins and 20 couplings per cell, supercells of some thousands of spins): 53 s on 16 vCPUs (AMD EPYC).", "Together these used 2.8 vCPU-hours."]}}